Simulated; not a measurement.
{"property": "migration barrier of a dopant or an impurity", "host": "SiGe", "host_structure": "ordered zinc-blende", "guest": "Pt", "defect": "interstitial Pt", "charge": 0, "unpaired_electrons": 0, "choice_of_charge": "A rough first look in r²SCAN tried the charges +2, +1 and 0, and set aside +2 and +1, for which it had no lowest form that held its carriers. This one was taken as the only one left. It needn't be the stable one at a given Fermi level.", "definition": "The highest point of the lowest path that was found on which the guest can travel without end in at least one direction, counted from the defect's lowest form (a form is a relaxed local minimum), at a fixed charge and spin. As for diffusion in equilibrium, the path needn't pass through that form, though a guest that starts there has to get out of it first. The guest may take a host atom's site while that atom stays beside it (within 3.3 Å for the lowest form, unless the path has a lower one, and about 4.7 Å on the way, or 0.3 Å more in the larger cell). It leaves out the energy to form the defect, and any trapping at others.", "method": "Plane-wave PAW DFT in our DFT code, on the host's r²SCAN lattice, with the supercell fixed and all atoms free. Forms were relaxed from many starts and joined by climbing-image elastic bands, in r²SCAN at 420 eV, in 64 sites with 2×2×2 k-points. The search then went on from its low forms and hops in 216 sites with one mean-value k-point. In all it took 48 relaxations and 17 bands in r²SCAN. r²SCAN's barrier is from single points on the deciding structures, at 520 eV with 2×2×2 k-points. HSE06's adds to each of those the change from r²SCAN to HSE06 in the 64-site cell, where both relaxed the forms and the bands. HSE06 had no search of its own. The barrier has no spin polarisation. Single points at 420 eV, with the searches' k-points, then tested the lowest form and the highest saddle against r²SCAN's triplet and, if that lay under 2.5 eV above, against a start with opposite spins. Warnings about magnetism can come from those. There is no zero-point, thermal, spin–orbit or added dispersion term.", "known_errors": "Against measured barriers of interstitials, r²SCAN missed 13 in covalent semiconductors, mostly silicon, by 0.11 eV on average (at worst 0.75 too low); 5 of H, Li and He in TiO₂, SnO₂ and In₂O₃ by 0.42 eV on average (at worst 1.15 too low); and 10 loosely measured ones, most in nitrides, by 0.43 eV on average (at worst 1.15 too low). HSE06 did about as well. None was of a halogen or in HfO₂, ZrO₂ or Al₂O₃, and a measured barrier can include trapping or be along a harder direction. The search can miss a lower form or path. A second one, with other random starts and twice the effort, moved 3 of 97 barriers by over 0.1 eV. VASP, on the same structures, came within 0.02 eV of 18 r²SCAN barriers of closed-shell defects in hosts with a gap, on average, and 0.11 at worst.", "migration_barrier_eV": {"r2SCAN": 0.56, "HSE06": 0.53}, "r2SCAN_barrier_is_for_travel": "in all three dimensions", "directions": {"about": "These are r²SCAN's as relaxed, and those by extent count from form A. Directions and planes are in the conventional cell, and stand for their equivalents, which together may span more dimensions than one path does. All but the lowest had a lighter search, and so are upper bounds.", "r2SCAN_barriers_by_extent_of_travel_eV": {"in all three dimensions": 0.52}}, "path": {"about": "Structures and energies here are r²SCAN's as relaxed, before the final single points, and energies count from form A. A letter stands for all of a form's copies by symmetry, and a hop may be taken either way. Up to five of the lowest forms are listed, with those on the path. Other atoms than those named may lie well off their sites.", "forms": {"A": {"r2SCAN_energy_eV": 0.0, "is": "Pt between the sites. Nearest to the guest are 3 Si at 2.39 Å and 3 Ge at 2.51 Å."}}, "hops": [{"hop": 1, "between": ["A", "A"], "largest_moves": "Pt by 2.2 Å", "r2SCAN_energies_along_it_eV": [0.0, 0.23, 0.52, 0.39, 0.08, -0.05], "is_the_highest": true}, {"hop": 2, "between": ["A", "A"], "largest_moves": "Pt by 1.7 Å", "r2SCAN_energies_along_it_eV": [0.0, 0.1, 0.26, 0.06, -0.05]}], "a_sequence_of_hops_that_repeats": [1, 2], "at_the_highest_saddle": "Nearest to the guest are 1 Ge at 2.39 Å, 3 Si at 2.48 to 2.58 Å and 3 Ge at 2.61 to 2.69 Å."}, "r2SCAN_as_relaxed_by_sites_in_the_supercell_eV": {"64": 0.55, "216": 0.52, "64, for the larger cell's form and saddle": 0.55}, "structures": {"about": "The cells are the host's r²SCAN ones. The atoms are those within 4.5 Å of the guest, in Å from it, as r²SCAN relaxed them. The saddle needn't lie beside the lowest form.", "space_group": "F-43m (216)", "conventional_cell_ang": [[5.545, 0.0, 0.0], [0.0, 5.545, 0.0], [0.0, 0.0, 5.545]], "supercell_ang": [[0.0, 0.0, 16.635], [16.635, 0.0, 0.0], [0.0, 16.635, 0.0]], "lowest_form": ["Pt 0.00 0.00 0.00", "Si 0.82 -2.09 -0.82", "Si 0.82 0.82 2.09", "Si -2.09 0.82 -0.82", "Ge 2.33 -0.64 0.64", "Ge -0.64 -0.64 -2.33", "Ge -0.64 2.34 0.64", "Si -1.96 -1.96 1.96", "Ge -0.60 -0.60 3.41", "Ge -0.60 -3.41 0.60", "Ge -3.41 -0.60 0.60", "Ge 2.15 2.15 -2.15", "Si 3.60 0.79 -0.79", "Si 0.79 0.79 -3.60", "Si 0.79 3.60 -0.79"], "highest_saddle": ["Pt 0.00 0.00 0.00", "Ge 1.47 -1.33 1.34", "Si -0.12 -2.47 -0.23", "Si -0.12 0.23 2.47", "Si 2.56 0.23 -0.23", "Ge -1.63 -1.07 -1.73", "Ge -1.62 1.73 1.07", "Ge 1.17 1.71 -1.71", "Si -3.01 0.33 -0.33", "Si -0.22 0.32 -3.12", "Si -0.22 3.12 -0.32", "Ge -1.56 -3.85 1.10", "Ge -1.56 -1.09 3.86", "Ge 1.20 -3.85 -1.67", "Ge 1.20 1.67 3.85", "Ge 3.96 -1.09 -1.66", "Ge 3.96 1.67 1.10"]}, "warnings_in_any_run_including_those_set_aside": {"cutoff_below_recommended": "The cutoff of 420 eV is below the recommended 500 eV.", "lost_moment": "An atom or the cell lost its initial magnetic moment.", "neb_end_point": "The last end point has a residual force of 0.0569 eV/Å, so the barrier from this end point is underestimated."}, "run_times": ["a first look at one charge, with several r²SCAN relaxations side by side, in our DFT code (65 atoms): 603 s on 16 vCPUs (AMD EPYC).", "a stretch of the search, which is many r²SCAN relaxations and elastic bands, in our DFT code, 2 runs (65 to 217 atoms): 2,519 to 4,437 s each on 16 vCPUs (AMD EPYC).", "r²SCAN single point, in our DFT code, 2 runs (65 atoms): 43 to 60 s each on 16 vCPUs (AMD EPYC).", "r²SCAN single point, at the higher cutoff and on the finer mesh, in our DFT code, 2 runs (217 atoms): 288 to 413 s each on 16 vCPUs (AMD EPYC).", "relaxations in r²SCAN and then in HSE06, in our DFT code (65 atoms): 201 s on 16 vCPUs (AMD EPYC).", "elastic bands in r²SCAN and then in HSE06, with their ends' relaxations, in our DFT code (65 atoms): 835 s on 16 vCPUs (AMD EPYC).", "HSE06 single point, in our DFT code (65 atoms): 144 s on 16 vCPUs (AMD EPYC).", "r²SCAN single points that test a closed shell against spin-polarised states, in our DFT code (217 atoms): 741 s on 16 vCPUs (AMD EPYC).", "r²SCAN and HSE06 single points that test a closed shell against spin-polarised states, in our DFT code, 2 runs (65 atoms): 887 to 966 s each on 16 vCPUs (AMD EPYC)."]}